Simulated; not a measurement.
{"formula": "Nb2NiS5", "space_group": "Cmcm", "property": "Bader charges", "method": {"name": "r²SCAN+rVV10, with Bader's analysis of the density", "program": "our DFT code", "known_error": "In our tests on over 100 crystals, our DFT code's and VASP's mean charges of an element differed by 0.01 e in the median, and by about 0.3 e at most, in perchlorates, where our DFT code's match a calculation with all the electrons."}, "notes": ["Sites are numbered by element in the order of the structure's list, and are given only where an element's atoms differ by 0.05 e or more.", "A Bader charge is not an oxidation state: in a salt it's usually smaller, and in an alloy it also counts how the atoms share the space.", "Our own script averages the atoms' charges, and gives any maximum of the density on a bond between two like atoms of a non-metal or metalloid to those atoms.", "Electrons between the atoms, as in an electride, count as an atom's unless the density has a maximum there."], "caution": "The crystal's structure or ground state is in some doubt; see the notes after the results.", "structure": {"cell": {"a": 3.414, "b": 12.135, "c": 15.207}, "sites": [["Ni", "4c", 0, 0.2039, 0.25], ["Nb", "8f", 0, 0.274, 0.609], ["S", "4c", 0, 0.8231, 0.25], ["S", "8f", 0, 0.0883, 0.139], ["S", "8f", 0, 0.3547, 0.0474]], "relaxed_in": "r²SCAN+rVV10", "starting_structure": "a calculated one, made by putting other elements into a structure from the Materials Project or the Crystallography Open Database and relaxing it with the learned potential PET-OMat"}, "values": {"mean_charges_e": {"Ni": 0.27, "Nb": 1.91, "S": -0.82}, "charges_of_unlike_sites_e": {"S1": -0.78, "S2": -0.75, "S3": -0.91}, "mean_basin_volumes_Å3": {"Ni": 11.2, "Nb": 11.8, "S": 24.5}}, "ground_state": {"method": "r²SCAN+rVV10", "program": "our DFT code", "energy_above_hull_meV_per_atom": 43, "magnetic_order": "none"}, "notes_on_the_results": {"notes": ["The remaining notes are on the crystal's structure and ground state.", "The ground state's bands, in r²SCAN+rVV10, touch or overlap only slightly, and that functional can close a real gap."]}, "run_times": {"this_property": ["Our DFT code, r²SCAN+rVV10 single point with Bader charges (16 atoms, 300 k-points): 30 s on 16 vCPUs (AMD EPYC)."]}}